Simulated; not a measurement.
{"material": "amorphous Zr₀.₆Hf₀.₄O₁.₂₂N₀.₅₂ on 4H-SiC", "family": "amorphous insulators on GaN and silicon carbide", "design": {"channel": "4H-SiC", "host": "Zr", "guest": "Hf", "share": 0.4, "nitrogen": 0.3}, "what": "one periodic stack of amorphous Zr₀.₆Hf₀.₄O₁.₂₂N₀.₅₂ and 4H-SiC(0001), with two interfaces", "formula": "Hf14Zr21C120H24N22O49Si120", "method": "Quenched from the melt with the learned potential PET-MAD, and partly relaxed in r²SCAN with the channel's inner planes held. The barriers use this stack's line-up, HSE06 edges for the channel, and dielectric-dependent PBE0 edges for the vibrating glass. The channel is two mirrored halves, whose backs are capped with hydrogen and face each other across a gap.", "check_against_measurements": {"summary": "Barriers for holes were compared with 18 photoemission values from three groups, mostly of simple oxides on GaN. A change of insulator within one group's values was 0.63 eV off, against 1.03 eV for predicting no change, but among the metal oxides alone it was hardly better than predicting no change. Barriers for electrons failed the same check (1.6 eV off, no better than no change), and oxynitrides, the interface's own dipole and the other properties are unchecked.", "properties": {"barrier for holes": {"bar": "missed, with an error in a change of 0.63 eV, where 0.5 was allowed and predicting no change gives 1.03", "least_change_taken_as_resolved": "0.65 eV"}}, "failed": {"barrier for electrons": "an error in a change of 1.63 eV, against a bar of 0.50 and 1.60 for predicting no change"}}, "known_limit": "Against 12 measured cases on GaN and SiC, ten of this method's conduction edges were within about 0.8 eV, as often high as low. MgO's was about 3 eV too low, and that of an oxide of Al and Ti 1.5 eV too high. So a change in the barrier for electrons between insulators was no better than predicting none.", "caveats": ["By our own rule, a cell is partly crystallised if its cations' strongest Bragg peak is over half a perfect crystal's. Glassy ones have 0.15 to 0.4 of it, and some lie between.", "The hybrid's gaps of these glasses can miss those of real films by about 2 eV either way. Silica's is 9.9 eV against a measured 8.9 (Afanas'ev and Stesmans, 2000), and MgO's barriers on GaN are 2.3 eV for holes and 0.1 for electrons, against a measured 1.2 and 2.8 (Supardan and colleagues, 2019)."], "quench_ps": 13.8, "partly_crystallised": false, "strongest_bragg_peak_of_the_cations": 0.314, "barriers_ev": {"electrons": 0.029, "holes": 0.772}, "r2scan_gap_at_one_k_point_ev": 2.338, "largest_force_left_ev_angstrom": 0.078, "structure_from_learned_potential": {"lattice_angstrom": [[9.228, 5.328, 0.0], [-9.228, 5.328, 0.0], [0.0, 0.0, 43.955]], "sites_fractional": [["Si", 0.001, 0.5006, 0.624], ["Si", 0.1655, 0.8387, 0.6236], ["Si", 0.9941, 0.998, 0.6219], ["Si", 0.1669, 0.3358, 0.6249], ["Si", 0.3331, 0.6674, 0.622], ["Si", 0.3301, 0.1711, 0.6249], ["Si", 0.4996, 0.5024, 0.6239], ["Si", 0.6638, 0.8324, 0.6232], ["Si", 0.5007, 0.0038, 0.6223], ["Si", 0.6655, 0.3361, 0.6237], ["Si", 0.8362, 0.6688, 0.6229], ["Si", 0.8327, 0.1684, 0.6255], ["C", 0.1654, 0.6696, 0.6097], ["C", 0.3332, 0.0047, 0.6101], ["C", 0.1636, 0.1676, 0.6098], ["C", 0.3327, 0.4997, 0.6091], ["C", 0.4999, 0.8359, 0.6086], ["C", 0.4979, 0.3349, 0.6099], ["C", 0.6672, 0.6674, 0.6095], ["C", 0.8292, 0.0007, 0.6092], ["C", 0.6677, 0.1699, 0.6094], ["C", 0.8343, 0.5007, 0.6096], ["C", 0.9996, 0.8347, 0.6082], ["C", 0.0001, 0.334, 0.6103], ["Si", 0.166, 0.6671, 0.5663], ["Si", 0.3332, 0.0011, 0.5665], ["Si", 0.1663, 0.1672, 0.5665], ["Si", 0.333, 0.4994, 0.5662], ["Si", 0.5003, 0.834, 0.5659], ["Si", 0.4993, 0.3333, 0.5665], ["Si", 0.6667, 0.6667, 0.5663], ["Si", 0.8323, 0.0003, 0.5662], ["Si", 0.6673, 0.1673, 0.5664], ["Si", 0.8336, 0.4998, 0.5663], ["Si", 0.9999, 0.8334, 0.5657], ["Si", 0.9999, 0.3332, 0.5668], ["C", 0.1667, 0.5, 0.552], ["C", 0.3333, 0.8333, 0.552], ["C", 0.1667, 1.0, 0.552], ["C", 0.3333, 0.3333, 0.552], ["C", 0.5, 0.6667, 0.552], ["C", 0.5, 0.1667, 0.552], ["C", 0.6667, 0.5, 0.552], ["C", 0.8333, 0.8333, 0.552], ["C", 0.6667, 1.0, 0.552], ["C", 0.8333, 0.3333, 0.552], ["C", 0.0, 0.6667, 0.552], ["C", 0.0, 0.1667, 0.552], ["Si", 0.1667, 0.5, 0.5089], ["Si", 0.3333, 0.8333, 0.5089], ["Si", 0.1667, 1.0, 0.5089], ["Si", 0.3333, 0.3333, 0.5089], ["Si", 0.5, 0.6667, 0.5089], ["Si", 0.5, 0.1667, 0.5089], ["Si", 0.6667, 0.5, 0.5089], ["Si", 0.8333, 0.8333, 0.5089], ["Si", 0.6667, 1.0, 0.5089], ["Si", 0.8333, 0.3333, 0.5089], ["Si", 0.0, 0.6667, 0.5089], ["Si", 0.0, 0.1667, 0.5089], ["C", 0.1667, 0.6667, 0.4946], ["C", 0.3333, 0.0, 0.4946], ["C", 0.1667, 0.1667, 0.4946], ["C", 0.3333, 0.5, 0.4946], ["C", 0.5, 0.8333, 0.4946], ["C", 0.5, 0.3333, 0.4946], ["C", 0.6667, 0.6667, 0.4946], ["C", 0.8333, 0.0, 0.4946], ["C", 0.6667, 0.1667, 0.4946], ["C", 0.8333, 0.5, 0.4946], ["C", 0.0, 0.8333, 0.4946], ["C", 0.0, 0.3333, 0.4946], ["Si", 0.1667, 0.6667, 0.4516], ["Si", 0.3333, 0.0, 0.4516], ["Si", 0.1667, 0.1667, 0.4516], ["Si", 0.3333, 0.5, 0.4516], ["Si", 0.5, 0.8333, 0.4516], ["Si", 0.5, 0.3333, 0.4516], ["Si", 0.6667, 0.6667, 0.4516], ["Si", 0.8333, 0.0, 0.4516], ["Si", 0.6667, 0.1667, 0.4516], ["Si", 0.8333, 0.5, 0.4516], ["Si", 0.0, 0.8333, 0.4516], ["Si", 0.0, 0.3333, 0.4516], ["C", 1.0, 0.5, 0.4374], ["C", 0.1667, 0.8333, 0.4374], ["C", 0.0, 0.0, 0.4374], ["C", 0.1667, 0.3333, 0.4374], ["C", 0.3333, 0.6667, 0.4374], ["C", 0.3333, 0.1667, 0.4374], ["C", 0.5, 0.5, 0.4374], ["C", 0.6667, 0.8333, 0.4374], ["C", 0.5, 1.0, 0.4374], ["C", 0.6667, 0.3333, 0.4374], ["C", 0.8333, 0.6667, 0.4374], ["C", 0.8333, 0.1667, 0.4374], ["Si", 1.0, 0.5, 0.3943], ["Si", 0.1667, 0.8333, 0.3943], ["Si", 0.0, 0.0, 0.3943], ["Si", 0.1667, 0.3333, 0.3943], ["Si", 0.3333, 0.6667, 0.3943], ["Si", 0.3333, 0.1667, 0.3943], ["Si", 0.5, 0.5, 0.3943], ["Si", 0.6667, 0.8333, 0.3943], ["Si", 0.5, 1.0, 0.3943], ["Si", 0.6667, 0.3333, 0.3943], ["Si", 0.8333, 0.6667, 0.3943], ["Si", 0.8333, 0.1667, 0.3943], ["C", 0.1667, 0.6667, 0.38], ["C", 0.3333, 0.0, 0.38], ["C", 0.1667, 0.1667, 0.38], ["C", 0.3333, 0.5, 0.38], ["C", 0.5, 0.8333, 0.38], ["C", 0.5, 0.3333, 0.38], ["C", 0.6667, 0.6667, 0.38], ["C", 0.8333, 0.0, 0.38], ["C", 0.6667, 0.1667, 0.38], ["C", 0.8333, 0.5, 0.38], ["C", 0.0, 0.8333, 0.38], ["C", 0.0, 0.3333, 0.38], ["H", 0.1667, 0.6667, 0.3556], ["H", 0.3333, 0.0, 0.3556], ["H", 0.1667, 0.1667, 0.3556], ["H", 0.3333, 0.5, 0.3556], ["H", 0.5, 0.8333, 0.3556], ["H", 0.5, 0.3333, 0.3556], ["H", 0.6667, 0.6667, 0.3556], ["H", 0.8333, 0.0, 0.3556], ["H", 0.6667, 0.1667, 0.3556], ["H", 0.8333, 0.5, 0.3556], ["H", 0.0, 0.8333, 0.3556], ["H", 0.0, 0.3333, 0.3556], ["Si", 0.9994, 0.4988, 1.0], ["Si", 0.1679, 0.8357, 0.9984], ["Si", 0.9995, 0.9987, 0.9991], ["Si", 0.1659, 0.3323, 0.9992], ["Si", 0.3313, 0.666, 0.9998], ["Si", 0.3366, 0.1707, 0.9975], ["Si", 0.5034, 0.5045, 0.0002], ["Si", 0.6688, 0.8343, 0.0006], ["Si", 0.5023, 0.0032, 0.9993], ["Si", 0.671, 0.3367, 0.9994], ["Si", 0.8342, 0.6669, 0.001], ["Si", 0.8349, 0.165, 0.0013], ["C", 0.1666, 0.6678, 0.0138], ["C", 0.3355, 0.0026, 0.0128], ["C", 0.1677, 0.1662, 0.0129], ["C", 0.3329, 0.5005, 0.0133], ["C", 0.4999, 0.8345, 0.0129], ["C", 0.5022, 0.3355, 0.0136], ["C", 0.6682, 0.6691, 0.015], ["C", 0.8346, 0.9993, 0.0147], ["C", 0.6678, 0.1672, 0.0137], ["C", 0.8349, 0.5006, 0.0145], ["C", 0.0022, 0.8349, 0.0137], ["C", 0.0004, 0.333, 0.0143], ["Si", 0.1666, 0.6671, 0.057], ["Si", 0.3338, 0.0007, 0.0566], ["Si", 0.1671, 0.1664, 0.0566], ["Si", 0.3329, 0.4999, 0.057], ["Si", 0.4997, 0.8336, 0.057], ["Si", 0.5002, 0.3335, 0.0568], ["Si", 0.6669, 0.667, 0.0576], ["Si", 0.8338, 0.9997, 0.0576], ["Si", 0.6664, 0.1667, 0.0572], ["Si", 0.8335, 0.4999, 0.0574], ["Si", 0.0008, 0.834, 0.057], ["Si", 0.0002, 0.3333, 0.0573], ["C", 0.1667, 0.5, 0.0715], ["C", 0.3333, 0.8333, 0.0715], ["C", 0.1667, 1.0, 0.0715], ["C", 0.3333, 0.3333, 0.0715], ["C", 0.5, 0.6667, 0.0715], ["C", 0.5, 0.1667, 0.0715], ["C", 0.6667, 0.5, 0.0715], ["C", 0.8333, 0.8333, 0.0715], ["C", 0.6667, 1.0, 0.0715], ["C", 0.8333, 0.3333, 0.0715], ["C", 0.0, 0.6667, 0.0715], ["C", 0.0, 0.1667, 0.0715], ["Si", 0.1667, 0.5, 0.1146], ["Si", 0.3333, 0.8333, 0.1146], ["Si", 0.1667, 1.0, 0.1146], ["Si", 0.3333, 0.3333, 0.1146], ["Si", 0.5, 0.6667, 0.1146], ["Si", 0.5, 0.1667, 0.1146], ["Si", 0.6667, 0.5, 0.1146], ["Si", 0.8333, 0.8333, 0.1146], ["Si", 0.6667, 1.0, 0.1146], ["Si", 0.8333, 0.3333, 0.1146], ["Si", 0.0, 0.6667, 0.1146], ["Si", 0.0, 0.1667, 0.1146], ["C", 0.1667, 0.6667, 0.1289], ["C", 0.3333, 0.0, 0.1289], ["C", 0.1667, 0.1667, 0.1289], ["C", 0.3333, 0.5, 0.1289], ["C", 0.5, 0.8333, 0.1289], ["C", 0.5, 0.3333, 0.1289], ["C", 0.6667, 0.6667, 0.1289], ["C", 0.8333, 0.0, 0.1289], ["C", 0.6667, 0.1667, 0.1289], ["C", 0.8333, 0.5, 0.1289], ["C", 0.0, 0.8333, 0.1289], ["C", 0.0, 0.3333, 0.1289], ["Si", 0.1667, 0.6667, 0.1719], ["Si", 0.3333, 0.0, 0.1719], ["Si", 0.1667, 0.1667, 0.1719], ["Si", 0.3333, 0.5, 0.1719], ["Si", 0.5, 0.8333, 0.1719], ["Si", 0.5, 0.3333, 0.1719], ["Si", 0.6667, 0.6667, 0.1719], ["Si", 0.8333, 0.0, 0.1719], ["Si", 0.6667, 0.1667, 0.1719], ["Si", 0.8333, 0.5, 0.1719], ["Si", 0.0, 0.8333, 0.1719], ["Si", 0.0, 0.3333, 0.1719], ["C", 1.0, 0.5, 0.186], ["C", 0.1667, 0.8333, 0.186], ["C", 0.0, 0.0, 0.186], ["C", 0.1667, 0.3333, 0.186], ["C", 0.3333, 0.6667, 0.186], ["C", 0.3333, 0.1667, 0.186], ["C", 0.5, 0.5, 0.186], ["C", 0.6667, 0.8333, 0.186], ["C", 0.5, 1.0, 0.186], ["C", 0.6667, 0.3333, 0.186], ["C", 0.8333, 0.6667, 0.186], ["C", 0.8333, 0.1667, 0.186], ["Si", 1.0, 0.5, 0.2291], ["Si", 0.1667, 0.8333, 0.2291], ["Si", 0.0, 0.0, 0.2291], ["Si", 0.1667, 0.3333, 0.2291], ["Si", 0.3333, 0.6667, 0.2291], ["Si", 0.3333, 0.1667, 0.2291], ["Si", 0.5, 0.5, 0.2291], ["Si", 0.6667, 0.8333, 0.2291], ["Si", 0.5, 1.0, 0.2291], ["Si", 0.6667, 0.3333, 0.2291], ["Si", 0.8333, 0.6667, 0.2291], ["Si", 0.8333, 0.1667, 0.2291], ["C", 0.1667, 0.6667, 0.2435], ["C", 0.3333, 0.0, 0.2435], ["C", 0.1667, 0.1667, 0.2435], ["C", 0.3333, 0.5, 0.2435], ["C", 0.5, 0.8333, 0.2435], ["C", 0.5, 0.3333, 0.2435], ["C", 0.6667, 0.6667, 0.2435], ["C", 0.8333, 0.0, 0.2435], ["C", 0.6667, 0.1667, 0.2435], ["C", 0.8333, 0.5, 0.2435], ["C", 0.0, 0.8333, 0.2435], ["C", 0.0, 0.3333, 0.2435], ["H", 0.1667, 0.6667, 0.2678], ["H", 0.3333, 0.0, 0.2678], ["H", 0.1667, 0.1667, 0.2678], ["H", 0.3333, 0.5, 0.2678], ["H", 0.5, 0.8333, 0.2678], ["H", 0.5, 0.3333, 0.2678], ["H", 0.6667, 0.6667, 0.2678], ["H", 0.8333, 0.0, 0.2678], ["H", 0.6667, 0.1667, 0.2678], ["H", 0.8333, 0.5, 0.2678], ["H", 0.0, 0.8333, 0.2678], ["H", 0.0, 0.3333, 0.2678], ["O", 0.3278, 0.6705, 0.9611], ["O", 0.4624, 0.6833, 0.7192], ["N", 0.8305, 0.1673, 0.6648], ["N", 0.7914, 0.3831, 0.8566], ["N", 0.0948, 0.0261, 0.7797], ["O", 0.8745, 0.9718, 0.9055], ["O", 0.514, 0.0081, 0.9591], ["O", 0.3825, 0.4397, 0.8471], ["Zr", 0.2319, 0.7868, 0.865], ["Zr", 0.8804, 0.6112, 0.8758], ["O", 0.5408, 0.1564, 0.7261], ["Zr", 0.278, 0.4929, 0.8177], ["O", 0.5341, 0.4678, 0.7184], ["N", 0.6078, 0.9686, 0.784], ["O", 0.3142, 0.178, 0.6626], ["Zr", 0.6186, 0.8138, 0.7525], ["Zr", 0.7041, 0.1948, 0.9343], ["O", 0.4154, 0.661, 0.7797], ["Zr", 0.0362, 0.9687, 0.8754], ["N", 0.487, 0.2444, 0.8385], ["O", 0.9828, 0.9954, 0.9612], ["Hf", 0.7137, 0.9242, 0.8721], ["O", 0.1562, 0.8502, 0.6609], ["O", 0.4327, 0.4144, 0.9014], ["Zr", 0.0401, 0.6722, 0.6923], ["Hf", 0.6837, 0.6199, 0.6931], ["N", 0.2063, 0.4024, 0.7251], ["Hf", 0.6788, 0.402, 0.821], ["O", 0.7693, 0.8416, 0.785], ["Hf", 0.3451, 0.2381, 0.8754], ["Zr", 0.4581, 0.8267, 0.6889], ["O", 0.5741, 0.7597, 0.8466], ["Hf", 0.0939, 0.1977, 0.7547], ["O", 0.8308, 0.578, 0.7129], ["O", 0.6591, 0.3338, 0.6608], ["Zr", 0.7908, 0.7699, 0.9313], ["O", 0.0064, 0.5001, 0.9628], ["Zr", 0.3941, 0.8401, 0.8027], ["Zr", 0.5788, 0.1398, 0.8644], ["O", 0.7532, 0.1124, 0.8471], ["Zr", 0.872, 0.51, 0.7522], ["O", 0.3424, 0.6724, 0.6585], ["O", 0.2296, 0.7397, 0.7714], ["Hf", 0.3319, 0.0085, 0.9313], ["O", 0.9025, 0.2571, 0.9087], ["Zr", 0.1313, 0.8648, 0.7634], ["Hf", 0.883, 0.7794, 0.815], ["Hf", 0.3473, 0.3667, 0.698], ["O", 0.6566, 0.824, 0.6611], ["O", 0.426, 0.9511, 0.8462], ["Hf", 0.6515, 0.1842, 0.6891], ["N", 0.5255, 0.2034, 0.9053], ["N", 0.0042, 0.1203, 0.7114], ["O", 0.755, 0.7978, 0.7178], ["O", 0.5061, 0.0074, 0.6604], ["O", 0.2724, 0.1824, 0.7217], ["O", 0.8215, 0.2874, 0.719], ["Zr", 0.2621, 0.6137, 0.7402], ["O", 0.6677, 0.8345, 0.9627], ["N", 0.1771, 0.839, 0.959], ["N", 0.3231, 0.806, 0.9089], ["O", 0.6236, 0.013, 0.9023], ["Zr", 0.0203, 0.3434, 0.6971], ["Zr", 0.1393, 0.0337, 0.6919], ["O", 0.2527, 0.0131, 0.8892], ["Zr", 0.9585, 0.3576, 0.8677], ["N", 0.6462, 0.9765, 0.7174], ["N", 0.0367, 0.787, 0.8486], ["O", 0.1427, 0.1828, 0.8981], ["O", 0.8451, 0.6687, 0.6601], ["Hf", 0.1508, 0.6627, 0.937], ["O", 0.1885, 0.1262, 0.843], ["O", 0.8296, 0.6695, 0.9643], ["N", 0.7268, 0.6015, 0.8393], ["Hf", 0.5623, 0.5897, 0.8714], ["O", 0.0105, 0.5031, 0.6621], ["Hf", 0.5211, 0.3618, 0.9379], ["O", 0.8343, 0.1563, 0.9633], ["O", 0.1509, 0.3196, 0.9619], ["O", 0.966, 0.7899, 0.9061], ["N", 0.0479, 0.5369, 0.7255], ["O", 0.5034, 0.5058, 0.6615], ["Zr", 0.5027, 0.8196, 0.9312], ["O", 0.9785, 0.9849, 0.6592], ["O", 0.2671, 0.3262, 0.7868], ["N", 0.6041, 0.745, 0.9048], ["Zr", 0.2845, 0.1535, 0.8039], ["O", 0.0789, 0.3584, 0.8343], ["N", 0.884, 0.9476, 0.8426], ["Zr", 0.0158, 0.1677, 0.9336], ["O", 0.0514, 0.5713, 0.8897], ["O", 0.3283, 0.9945, 0.79], ["Hf", 0.8146, 0.9906, 0.6912], ["N", 0.7211, 0.345, 0.7798], ["O", 0.2741, 0.7736, 0.7092], ["Hf", 0.8112, 0.0343, 0.8055], ["O", 0.5131, 0.5138, 0.9632], ["N", 0.264, 0.6692, 0.8333], ["O", 0.1745, 0.3444, 0.6627], ["N", 0.907, 0.1807, 0.7725], ["O", 0.0781, 0.8589, 0.7183], ["N", 0.6805, 0.336, 0.9601], ["Zr", 0.6886, 0.1583, 0.7561], ["N", 0.9425, 0.6898, 0.779], ["O", 0.7087, 0.5701, 0.9039], ["N", 0.3499, 0.1768, 0.958]]}, "structure_after_r2scan": {"lattice_angstrom": [[9.228, 5.328, 0.0], [-9.228, 5.328, 0.0], [0.0, 0.0, 43.955]], "sites_fractional": [["Si", 0.9993, 0.4977, 0.6238], ["Si", 0.1642, 0.8352, 0.6237], ["Si", 0.9933, 0.9954, 0.6221], ["Si", 0.166, 0.334, 0.6249], ["Si", 0.331, 0.6661, 0.6228], ["Si", 0.3284, 0.1683, 0.6249], ["Si", 0.4981, 0.4999, 0.624], ["Si", 0.6622, 0.8297, 0.6233], ["Si", 0.4992, 0.0013, 0.6228], ["Si", 0.6641, 0.3344, 0.6237], ["Si", 0.8353, 0.6664, 0.623], ["Si", 0.8319, 0.1658, 0.6257], ["C", 0.164, 0.6671, 0.6096], ["C", 0.332, 0.0022, 0.6103], ["C", 0.1624, 0.1657, 0.6098], ["C", 0.332, 0.4992, 0.6096], ["C", 0.4981, 0.8336, 0.609], ["C", 0.4965, 0.3327, 0.61], ["C", 0.6661, 0.6651, 0.6097], ["C", 0.8284, 0.9984, 0.6094], ["C", 0.6663, 0.1679, 0.6098], ["C", 0.8328, 0.4986, 0.6095], ["C", 0.9988, 0.8326, 0.6083], ["C", 0.9991, 0.3318, 0.6102], ["Si", 0.1658, 0.6667, 0.5664], ["Si", 0.333, 0.0006, 0.5666], ["Si", 0.166, 0.1668, 0.5666], ["Si", 0.3329, 0.4994, 0.5665], ["Si", 0.4999, 0.8336, 0.5661], ["Si", 0.499, 0.3329, 0.5666], ["Si", 0.6666, 0.6663, 0.5664], ["Si", 0.8321, 0.9999, 0.5664], ["Si", 0.667, 0.1669, 0.5666], ["Si", 0.8333, 0.4995, 0.5664], ["Si", 0.9998, 0.8329, 0.5659], ["Si", 0.9997, 0.3327, 0.5668], ["C", 0.1667, 0.5, 0.552], ["C", 0.3333, 0.8333, 0.552], ["C", 0.1667, 1.0, 0.552], ["C", 0.3333, 0.3333, 0.552], ["C", 0.5, 0.6667, 0.552], ["C", 0.5, 0.1667, 0.552], ["C", 0.6667, 0.5, 0.552], ["C", 0.8333, 0.8333, 0.552], ["C", 0.6667, 1.0, 0.552], ["C", 0.8333, 0.3333, 0.552], ["C", 0.0, 0.6667, 0.552], ["C", 0.0, 0.1667, 0.552], ["Si", 0.1667, 0.5, 0.5089], ["Si", 0.3333, 0.8333, 0.5089], ["Si", 0.1667, 1.0, 0.5089], ["Si", 0.3333, 0.3333, 0.5089], ["Si", 0.5, 0.6667, 0.5089], ["Si", 0.5, 0.1667, 0.5089], ["Si", 0.6667, 0.5, 0.5089], ["Si", 0.8333, 0.8333, 0.5089], ["Si", 0.6667, 1.0, 0.5089], ["Si", 0.8333, 0.3333, 0.5089], ["Si", 0.0, 0.6667, 0.5089], ["Si", 0.0, 0.1667, 0.5089], ["C", 0.1667, 0.6667, 0.4946], ["C", 0.3333, 0.0, 0.4946], ["C", 0.1667, 0.1667, 0.4946], ["C", 0.3333, 0.5, 0.4946], ["C", 0.5, 0.8333, 0.4946], ["C", 0.5, 0.3333, 0.4946], ["C", 0.6667, 0.6667, 0.4946], ["C", 0.8333, 0.0, 0.4946], ["C", 0.6667, 0.1667, 0.4946], ["C", 0.8333, 0.5, 0.4946], ["C", 0.0, 0.8333, 0.4946], ["C", 0.0, 0.3333, 0.4946], ["Si", 0.1667, 0.6667, 0.4516], ["Si", 0.3333, 0.0, 0.4516], ["Si", 0.1667, 0.1667, 0.4516], ["Si", 0.3333, 0.5, 0.4516], ["Si", 0.5, 0.8333, 0.4516], ["Si", 0.5, 0.3333, 0.4516], ["Si", 0.6667, 0.6667, 0.4516], ["Si", 0.8333, 0.0, 0.4516], ["Si", 0.6667, 0.1667, 0.4516], ["Si", 0.8333, 0.5, 0.4516], ["Si", 0.0, 0.8333, 0.4516], ["Si", 0.0, 0.3333, 0.4516], ["C", 1.0, 0.5, 0.4374], ["C", 0.1667, 0.8333, 0.4374], ["C", 0.0, 0.0, 0.4374], ["C", 0.1667, 0.3333, 0.4374], ["C", 0.3333, 0.6667, 0.4374], ["C", 0.3333, 0.1667, 0.4374], ["C", 0.5, 0.5, 0.4374], ["C", 0.6667, 0.8333, 0.4374], ["C", 0.5, 1.0, 0.4374], ["C", 0.6667, 0.3333, 0.4374], ["C", 0.8333, 0.6667, 0.4374], ["C", 0.8333, 0.1667, 0.4374], ["Si", 1.0, 0.5, 0.3943], ["Si", 0.1667, 0.8333, 0.3943], ["Si", 0.0, 0.0, 0.3943], ["Si", 0.1667, 0.3333, 0.3943], ["Si", 0.3333, 0.6667, 0.3943], ["Si", 0.3333, 0.1667, 0.3943], ["Si", 0.5, 0.5, 0.3943], ["Si", 0.6667, 0.8333, 0.3943], ["Si", 0.5, 1.0, 0.3943], ["Si", 0.6667, 0.3333, 0.3943], ["Si", 0.8333, 0.6667, 0.3943], ["Si", 0.8333, 0.1667, 0.3943], ["C", 0.1667, 0.6667, 0.38], ["C", 0.3333, 0.0, 0.38], ["C", 0.1667, 0.1667, 0.38], ["C", 0.3333, 0.5, 0.38], ["C", 0.5, 0.8333, 0.38], ["C", 0.5, 0.3333, 0.38], ["C", 0.6667, 0.6667, 0.38], ["C", 0.8333, 0.0, 0.38], ["C", 0.6667, 0.1667, 0.38], ["C", 0.8333, 0.5, 0.38], ["C", 0.0, 0.8333, 0.38], ["C", 0.0, 0.3333, 0.38], ["H", 0.1667, 0.6667, 0.3556], ["H", 0.3333, 0.0, 0.3556], ["H", 0.1667, 0.1667, 0.3556], ["H", 0.3333, 0.5, 0.3556], ["H", 0.5, 0.8333, 0.3556], ["H", 0.5, 0.3333, 0.3556], ["H", 0.6667, 0.6667, 0.3556], ["H", 0.8333, 0.0, 0.3556], ["H", 0.6667, 0.1667, 0.3556], ["H", 0.8333, 0.5, 0.3556], ["H", 0.0, 0.8333, 0.3556], ["H", 0.0, 0.3333, 0.3556], ["Si", 0.0003, 0.4982, 0.0003], ["Si", 0.1685, 0.835, 0.9987], ["Si", 0.9998, 0.9981, 0.9992], ["Si", 0.166, 0.3309, 0.9992], ["Si", 0.3327, 0.665, 0.0001], ["Si", 0.3375, 0.1697, 0.9975], ["Si", 0.5038, 0.5029, 0.0004], ["Si", 0.6694, 0.8329, 0.0007], ["Si", 0.5034, 0.0021, 0.9992], ["Si", 0.6721, 0.3359, 0.9992], ["Si", 0.8347, 0.6661, 0.0012], ["Si", 0.8356, 0.1646, 0.0008], ["C", 0.1678, 0.6671, 0.014], ["C", 0.3367, 0.002, 0.013], ["C", 0.1683, 0.1654, 0.013], ["C", 0.3333, 0.499, 0.0134], ["C", 0.5009, 0.8336, 0.0131], ["C", 0.503, 0.3346, 0.0138], ["C", 0.6685, 0.6679, 0.0152], ["C", 0.8349, 0.999, 0.0146], ["C", 0.6687, 0.1664, 0.0137], ["C", 0.8358, 0.5003, 0.0146], ["C", 0.0024, 0.8343, 0.0139], ["C", 0.0009, 0.3321, 0.0143], ["Si", 0.1667, 0.6669, 0.057], ["Si", 0.334, 0.0006, 0.0566], ["Si", 0.1671, 0.1662, 0.0565], ["Si", 0.3328, 0.4994, 0.0569], ["Si", 0.4998, 0.8335, 0.057], ["Si", 0.5004, 0.3332, 0.0568], ["Si", 0.6669, 0.6668, 0.0576], ["Si", 0.8338, 0.9996, 0.0574], ["Si", 0.6666, 0.1665, 0.0571], ["Si", 0.8335, 0.4998, 0.0573], ["Si", 0.0008, 0.8339, 0.057], ["Si", 0.0001, 0.333, 0.0572], ["C", 0.1667, 0.5, 0.0715], ["C", 0.3333, 0.8333, 0.0715], ["C", 0.1667, 1.0, 0.0715], ["C", 0.3333, 0.3333, 0.0715], ["C", 0.5, 0.6667, 0.0715], ["C", 0.5, 0.1667, 0.0715], ["C", 0.6667, 0.5, 0.0715], ["C", 0.8333, 0.8333, 0.0715], ["C", 0.6667, 1.0, 0.0715], ["C", 0.8333, 0.3333, 0.0715], ["C", 0.0, 0.6667, 0.0715], ["C", 0.0, 0.1667, 0.0715], ["Si", 0.1667, 0.5, 0.1146], ["Si", 0.3333, 0.8333, 0.1146], ["Si", 0.1667, 1.0, 0.1146], ["Si", 0.3333, 0.3333, 0.1146], ["Si", 0.5, 0.6667, 0.1146], ["Si", 0.5, 0.1667, 0.1146], ["Si", 0.6667, 0.5, 0.1146], ["Si", 0.8333, 0.8333, 0.1146], ["Si", 0.6667, 1.0, 0.1146], ["Si", 0.8333, 0.3333, 0.1146], ["Si", 0.0, 0.6667, 0.1146], ["Si", 0.0, 0.1667, 0.1146], ["C", 0.1667, 0.6667, 0.1289], ["C", 0.3333, 0.0, 0.1289], ["C", 0.1667, 0.1667, 0.1289], ["C", 0.3333, 0.5, 0.1289], ["C", 0.5, 0.8333, 0.1289], ["C", 0.5, 0.3333, 0.1289], ["C", 0.6667, 0.6667, 0.1289], ["C", 0.8333, 0.0, 0.1289], ["C", 0.6667, 0.1667, 0.1289], ["C", 0.8333, 0.5, 0.1289], ["C", 0.0, 0.8333, 0.1289], ["C", 0.0, 0.3333, 0.1289], ["Si", 0.1667, 0.6667, 0.1719], ["Si", 0.3333, 0.0, 0.1719], ["Si", 0.1667, 0.1667, 0.1719], ["Si", 0.3333, 0.5, 0.1719], ["Si", 0.5, 0.8333, 0.1719], ["Si", 0.5, 0.3333, 0.1719], ["Si", 0.6667, 0.6667, 0.1719], ["Si", 0.8333, 0.0, 0.1719], ["Si", 0.6667, 0.1667, 0.1719], ["Si", 0.8333, 0.5, 0.1719], ["Si", 0.0, 0.8333, 0.1719], ["Si", 0.0, 0.3333, 0.1719], ["C", 1.0, 0.5, 0.186], ["C", 0.1667, 0.8333, 0.186], ["C", 0.0, 0.0, 0.186], ["C", 0.1667, 0.3333, 0.186], ["C", 0.3333, 0.6667, 0.186], ["C", 0.3333, 0.1667, 0.186], ["C", 0.5, 0.5, 0.186], ["C", 0.6667, 0.8333, 0.186], ["C", 0.5, 1.0, 0.186], ["C", 0.6667, 0.3333, 0.186], ["C", 0.8333, 0.6667, 0.186], ["C", 0.8333, 0.1667, 0.186], ["Si", 1.0, 0.5, 0.2291], ["Si", 0.1667, 0.8333, 0.2291], ["Si", 0.0, 0.0, 0.2291], ["Si", 0.1667, 0.3333, 0.2291], ["Si", 0.3333, 0.6667, 0.2291], ["Si", 0.3333, 0.1667, 0.2291], ["Si", 0.5, 0.5, 0.2291], ["Si", 0.6667, 0.8333, 0.2291], ["Si", 0.5, 1.0, 0.2291], ["Si", 0.6667, 0.3333, 0.2291], ["Si", 0.8333, 0.6667, 0.2291], ["Si", 0.8333, 0.1667, 0.2291], ["C", 0.1667, 0.6667, 0.2435], ["C", 0.3333, 0.0, 0.2435], ["C", 0.1667, 0.1667, 0.2435], ["C", 0.3333, 0.5, 0.2435], ["C", 0.5, 0.8333, 0.2435], ["C", 0.5, 0.3333, 0.2435], ["C", 0.6667, 0.6667, 0.2435], ["C", 0.8333, 0.0, 0.2435], ["C", 0.6667, 0.1667, 0.2435], ["C", 0.8333, 0.5, 0.2435], ["C", 0.0, 0.8333, 0.2435], ["C", 0.0, 0.3333, 0.2435], ["H", 0.1667, 0.6667, 0.2678], ["H", 0.3333, 0.0, 0.2678], ["H", 0.1667, 0.1667, 0.2678], ["H", 0.3333, 0.5, 0.2678], ["H", 0.5, 0.8333, 0.2678], ["H", 0.5, 0.3333, 0.2678], ["H", 0.6667, 0.6667, 0.2678], ["H", 0.8333, 0.0, 0.2678], ["H", 0.6667, 0.1667, 0.2678], ["H", 0.8333, 0.5, 0.2678], ["H", 0.0, 0.8333, 0.2678], ["H", 0.0, 0.3333, 0.2678], ["O", 0.3297, 0.6691, 0.9617], ["O", 0.4578, 0.6749, 0.7191], ["N", 0.8303, 0.1632, 0.6652], ["N", 0.8031, 0.3774, 0.856], ["N", 0.093, 0.0035, 0.7798], ["O", 0.8787, 0.9703, 0.9053], ["O", 0.516, 0.0068, 0.9595], ["O", 0.3885, 0.4318, 0.8462], ["Zr", 0.2334, 0.7803, 0.8658], ["Zr", 0.8808, 0.6062, 0.8764], ["O", 0.5385, 0.1463, 0.7247], ["Zr", 0.2755, 0.4751, 0.8173], ["O", 0.5299, 0.4584, 0.7188], ["N", 0.6028, 0.9511, 0.7831], ["O", 0.3116, 0.1733, 0.6626], ["Zr", 0.6182, 0.8, 0.752], ["Zr", 0.7093, 0.1978, 0.9334], ["O", 0.4141, 0.6453, 0.7802], ["Zr", 0.0398, 0.9649, 0.875], ["N", 0.4949, 0.2372, 0.8382], ["O", 0.9844, 0.9944, 0.9614], ["Hf", 0.7173, 0.9195, 0.8719], ["O", 0.1563, 0.8429, 0.6612], ["O", 0.4352, 0.4096, 0.9006], ["Zr", 0.0324, 0.6639, 0.6915], ["Hf", 0.6797, 0.6074, 0.6929], ["N", 0.2011, 0.3901, 0.7257], ["Hf", 0.687, 0.3957, 0.8208], ["O", 0.7647, 0.8232, 0.7852], ["Hf", 0.35, 0.2322, 0.8748], ["Zr", 0.4536, 0.825, 0.6901], ["O", 0.5783, 0.7536, 0.8461], ["Hf", 0.0901, 0.1799, 0.7549], ["O", 0.8254, 0.5644, 0.713], ["O", 0.6593, 0.3344, 0.6611], ["Zr", 0.794, 0.7681, 0.9313], ["O", 0.0079, 0.4994, 0.9632], ["Zr", 0.3921, 0.82, 0.8035], ["Zr", 0.5792, 0.1292, 0.8637], ["O", 0.7349, 0.0871, 0.8445], ["Zr", 0.8697, 0.4914, 0.7515], ["O", 0.3341, 0.6726, 0.6595], ["O", 0.216, 0.7072, 0.7748], ["Hf", 0.3342, 0.006, 0.9319], ["O", 0.9101, 0.2587, 0.9076], ["Zr", 0.1308, 0.8429, 0.7626], ["Hf", 0.8875, 0.77, 0.8145], ["Hf", 0.3436, 0.3567, 0.6981], ["O", 0.6531, 0.8202, 0.6611], ["O", 0.4219, 0.9385, 0.8457], ["Hf", 0.6545, 0.183, 0.6882], ["N", 0.5281, 0.1997, 0.9051], ["N", 0.0044, 0.1104, 0.7109], ["O", 0.7529, 0.787, 0.7172], ["O", 0.505, 0.0047, 0.6609], ["O", 0.2709, 0.1723, 0.7219], ["O", 0.8205, 0.2799, 0.7197], ["Zr", 0.26, 0.6029, 0.7405], ["O", 0.6685, 0.8312, 0.9629], ["N", 0.1796, 0.8387, 0.9595], ["N", 0.3255, 0.8036, 0.9099], ["O", 0.6297, 0.0097, 0.9028], ["Zr", 0.0192, 0.3363, 0.6967], ["Zr", 0.1378, 0.0243, 0.6919], ["O", 0.2554, 0.0077, 0.8896], ["Zr", 0.9818, 0.3722, 0.8681], ["N", 0.6452, 0.9677, 0.7176], ["N", 0.0388, 0.7797, 0.849], ["O", 0.1475, 0.1794, 0.8979], ["O", 0.8449, 0.6644, 0.6604], ["Hf", 0.1536, 0.6619, 0.9381], ["O", 0.195, 0.1153, 0.8425], ["O", 0.8296, 0.6669, 0.9645], ["N", 0.7324, 0.5929, 0.8402], ["Hf", 0.5651, 0.5843, 0.8706], ["O", 0.0059, 0.4966, 0.6618], ["Hf", 0.5234, 0.3619, 0.9376], ["O", 0.8352, 0.1561, 0.9629], ["O", 0.1507, 0.3166, 0.9619], ["O", 0.9673, 0.7867, 0.9061], ["N", 0.049, 0.5304, 0.724], ["O", 0.5005, 0.5007, 0.6617], ["Zr", 0.5076, 0.8175, 0.9312], ["O", 0.9773, 0.9788, 0.6593], ["O", 0.2642, 0.3048, 0.7867], ["N", 0.6076, 0.7409, 0.9046], ["Zr", 0.2855, 0.1342, 0.8029], ["O", 0.0805, 0.3373, 0.8347], ["N", 0.886, 0.9383, 0.8426], ["Zr", 0.0184, 0.1654, 0.933], ["O", 0.0546, 0.5721, 0.8919], ["O", 0.3278, 0.9722, 0.7887], ["Hf", 0.8125, 0.982, 0.6907], ["N", 0.7193, 0.329, 0.7796], ["O", 0.2777, 0.7782, 0.7134], ["Hf", 0.804, 0.0168, 0.8052], ["O", 0.513, 0.5098, 0.9634], ["N", 0.2615, 0.649, 0.8361], ["O", 0.1729, 0.3414, 0.6628], ["N", 0.9045, 0.1626, 0.7725], ["O", 0.0697, 0.8467, 0.7181], ["N", 0.6815, 0.3335, 0.9601], ["Zr", 0.6786, 0.1408, 0.7553], ["N", 0.9381, 0.67, 0.7792], ["O", 0.7104, 0.5649, 0.9046], ["N", 0.3534, 0.1758, 0.9581]]}, "definitions": "The barrier for holes is the channel's valence edge less the insulator's, and that for electrons is the insulator's conduction edge less the channel's. By our own rule, the glass's valence edge passes over one filled level for every 20 anions, which in oxides usually puts it 0.2 to 0.7 eV under the highest, and with nitrogen can put it further. Its conduction edge passes over up to as many empty levels that are spread over fewer than ten atoms.", "run_times": ["r²SCAN and HSE06 on the channel's crystal (8 atoms): 8 s on 16 vCPUs (Intel Xeon).", "melt, quench and vibrations of the glass with PET-MAD, 6 runs (104 atoms): 1,977 to 2,547 s each on 4 vCPUs (AMD EPYC).", "r²SCAN relaxation of the glass in the DFT code, 6 runs (104 atoms): 116 to 1,051 s each on 16 vCPUs (AMD EPYC, Intel Xeon).", "levels of the glass in the DFT code, once with HSE06 and twice with dielectric-dependent PBE0, 6 runs (104 atoms): 361 to 613 s each on 16 vCPUs (AMD EPYC, Intel Xeon).", "melt and quench of the insulator on the channel with PET-MAD, 10 runs (274 atoms): 1,309 to 3,996 s each on 16 vCPUs (AMD EPYC).", "r²SCAN relaxation of the stack in the DFT code, 10 runs (370 atoms): 213 to 628 s each on 16 vCPUs (AMD EPYC, Intel Xeon)."]}